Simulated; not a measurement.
{"material": "amorphous Ge₂₈Te₆₂Se₁₀", "nominal_atomic_percent": {"Ge": 28.0, "Se": 10.0, "Te": 62.0}, "how_its_cells_were_made": "A learned potential (a NEP) cooled 6 melts of about 100 atoms (starting temperature 1200 K) at 0.7 K/ps, under 0.3 GPa, and another, PET-MAD, annealed them. VASP, in r²SCAN+rVV10 without spin, then relaxed each glass's atoms and volume at 0 K. The melts were cooled under a load, which was chosen to bring six trial glasses near their measured densities. So fast a quench leaves more disorder than a real glass has, and the composition may really crystallise or unmix.", "cell": "Number 4 of 6. One cell's values scatter about the glass's.", "atoms_in_the_cell": {"Ge": 28, "Se": 10, "Te": 62}, "structure": {"method": "A learned potential's quench, last relaxed in r²SCAN+rVV10 by our DFT code.", "cubic_cell_side_angstrom": 15.032, "positions_angstrom": {"Ge": [[7.76, 8.17, 8.06], [6.98, 12.24, 6.99], [5.42, 1.6, 2.08], [0.65, 1.34, 7.86], [6.95, 0.13, 9.93], [8.48, 5.05, 14.6], [14.96, 7.45, 10.12], [3.35, 2.06, 10.78], [2.19, 8.76, 13.3], [11.98, 3.81, 13.89], [0.44, 4.7, 12.51], [14.12, 9.92, 14.49], [13.23, 4.18, 3.62], [5.35, 9.57, 14.4], [3.49, 6.03, 10.47], [9.96, 10.82, 13.77], [14.58, 12.73, 5.7], [3.4, 0.13, 13.8], [0.31, 10.04, 2.99], [2.4, 2.79, 1.39], [3.21, 11.64, 4.47], [11.8, 9.83, 3.51], [11.24, 8.78, 9.98], [9.74, 3.31, 2.59], [10.51, 2.47, 0.34], [8.94, 11.24, 10.15], [13.98, 0.82, 4.72], [4.23, 8.47, 7.7]], "Se": [[4.7, 3.53, 0.91], [0.99, 9.29, 11.11], [13.77, 6.19, 11.75], [11.01, 4.05, 4.49], [0.46, 8.07, 14.99], [1.17, 12.35, 3.41], [4.61, 1.93, 12.81], [8.52, 2.75, 14.08], [13.84, 2.08, 2.66], [12.89, 13.82, 4.23]], "Te": [[9.38, 9.14, 0.8], [0.96, 6.86, 4.55], [0.1, 14.13, 9.24], [2.65, 3.06, 4.23], [1.56, 5.96, 8.73], [7.62, 0.14, 1.83], [5.31, 13.0, 3.69], [12.33, 5.22, 8.06], [5.21, 7.1, 0.42], [0.77, 2.68, 10.87], [7.98, 5.19, 2.11], [10.76, 6.13, 13.95], [11.02, 14.98, 0.23], [13.14, 11.21, 1.55], [8.07, 4.63, 9.82], [11.27, 7.25, 3.74], [9.53, 11.26, 3.68], [4.74, 3.9, 9.54], [12.77, 13.03, 7.96], [12.79, 11.16, 10.15], [4.89, 8.23, 10.27], [3.47, 9.26, 3.36], [8.53, 9.38, 11.9], [7.05, 12.95, 13.97], [12.14, 9.34, 12.96], [13.21, 7.9, 8.16], [4.58, 6.06, 6.7], [5.39, 14.15, 6.2], [3.59, 10.84, 1.02], [10.56, 13.06, 11.12], [7.0, 10.52, 1.26], [14.43, 3.88, 14.78], [13.13, 6.13, 1.93], [9.27, 0.6, 8.64], [6.34, 6.59, 4.66], [0.55, 11.66, 13.18], [6.2, 9.75, 6.3], [6.59, 12.38, 9.6], [2.74, 5.9, 13.03], [11.74, 2.51, 11.63], [8.91, 1.25, 3.98], [0.43, 13.52, 0.23], [2.99, 11.99, 7.07], [9.29, 12.99, 5.86], [13.0, 1.92, 6.84], [8.43, 14.79, 12.17], [0.83, 0.46, 13.33], [1.45, 0.29, 5.37], [9.84, 9.96, 7.94], [12.65, 0.19, 13.0], [1.86, 9.47, 7.19], [8.72, 6.62, 6.06], [10.74, 5.37, 10.36], [6.55, 6.12, 13.25], [5.29, 2.37, 4.6], [13.72, 10.17, 5.32], [3.36, 0.06, 1.45], [3.14, 15.01, 9.32], [2.78, 5.68, 2.82], [14.72, 4.64, 5.73], [4.4, 12.79, 13.11], [8.36, 3.02, 7.62]]}}, "density": {"method": "The volume that VASP's r²SCAN+rVV10 gave after the learned potential's quench.", "known_error": "It was about 4% under the measured density in 32 chalcogenide glasses and films.", "g_per_cm3": 5.25}, "thermal_conductivity": {"method": "Calculated by the harmonic theory of Allen and Feldman, in r²SCAN+rVV10 without spin, by our plane-wave PAW DFT code. That relaxed the cell's atoms again at its volume, to 0.003 eV/Å, and found its force constants by perturbation theory, at 300 eV and Γ. They were interpolated to 4×4×4 wavevectors. The long-ranged forces of the Born charges are left out in this cell, where the filled and empty levels at that k-point, which may be a defect's, lie within 0.5 eV, and the levels there are smeared by 0.05 eV. A mode's diffusivity sums its couplings to the others by the heat flux, and we gave that sum's delta function a Gaussian's standard deviation of 0.28 meV, which is four spacings of the lower half of the modes. The modes have Bose–Einstein statistics, and the structure is frozen at every temperature. Anharmonicity, the long free paths of sound waves, any electrons' heat and a film's interfaces are left out.", "known_error": "It usually reads low, and it failed its check on changes. For about 35 chalcogenide glasses and films at room temperature, it gave a median of about 0.75 of the measured value, and 0.6 to 1.15 for eight in ten. Most bulk selenides read about 0.7, as did Ge₂Sb₂Te₅, the best-measured film, while one laboratory's films and two Te-rich glasses mostly read high. It followed the changes among bulk Ge–Ga–Se glasses, but among like tellurides it did worse than assuming none. Other temperatures are unchecked, and many such glasses soften or crystallise below 600 K.", "cautions": ["Some of these results are doubtful; see the notes after them."], "at_300_k_w_per_m_k": 0.129, "along_x_y_and_z_at_300_k_w_per_m_k": [0.124, 0.142, 0.122], "by_temperature_w_per_m_k": {"100 K": 0.123, "150 K": 0.127, "200 K": 0.128, "250 K": 0.129, "300 K": 0.129, "400 K": 0.13, "500 K": 0.13, "600 K": 0.13}, "notes_on_the_results": {"cautions": ["In this cell, some interpolated modes away from Γ are imaginary, and are left out."]}}, "run_times": ["r²SCAN+rVV10 relaxation, perturbation theory and Allen–Feldman sums in our DFT code (100 atoms): 2,708 s on 16 vCPUs (AMD EPYC)."]}